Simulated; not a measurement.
{"step": "NH* → H* + N*", "face": "ZrSi₂(021)", "about": "Part of a network of reactions for the thermal atomic layer deposition of ZrSi2 on itself. The slab was cut from the crystal at rev-vdW-DF2's lattice (a = 3.698, b = 14.789, c = 3.674 Å), and is 8.9 Å thick, with its lowest 56% of atoms held and Si outermost. In rev-vdW-DF2 it had the lowest surface energy, by only 2.8%, of 36 endings of 9 low-index faces that aren't polar, each in its smallest cell, at chemical potentials midway between those of the film's equilibria with its two neighbouring solids. In rev-vdW-DF2's tests of this slab with Cl, CO and an adatom, a finer k-mesh than the energies' moved an energy of adsorption by up to 0.02 eV (1.3%), a wider cell (where the site was the same) by 0.03 eV (2.3%), and more held layers by 0.10 eV (7.1%), where the percentages are of those energies' mean size. By rev-vdW-DF2's static energies this ending would take up more Si even at the film's Si-poor limit, so a lone fragment here binds to a face that would probably be partly covered.", "method": "Plane-wave PAW DFT in our DFT code. rev-vdW-DF2 made the structures and vibrations, from starts that learned potentials proposed, and r²SCAN+rVV10, optB88-vdW and RPBE are single points on those structures. optB88-vdW is close kin to rev-vdW-DF2, so their agreement shows little, and RPBE has no dispersion, so it binds large fragments too weakly. A star marks what is adsorbed. Each fragment is alone in its cell on a clean face, where a film that grows is crowded and rough. Energies are electronic, with no zero-point energy unless they say so. The slab is Zr18Si36, with its lowest 30 atoms held, in a cell of 0.92 nm² by 25 Å, with a dipole correction. Its k-mesh is 2×2 shifted for structures and 3×3 for energies, which are extrapolated from a Gaussian smearing of 0.2 eV. Each energy had a search for lower electronic states. rev-vdW-DF2's also tested for a magnet, and the other methods have spin only where it found one. Wavenumbers are with the slab held still, so by the reduced mass the stretch of a bond to one of its atoms is too low, by up to about half where that atom is much the lighter. Reactants and products are each at their lowest found, and apart, from runs that aren't among those timed here. Atoms count as bonded within 1.22 times the sum of their covalent radii plus 0.1 Å, and hollows of different stacking aren't told apart.", "search": "The learned potential PET-MAD began 18 scans and 40 guesses with the bonds half made, and refined the lowest, which it also tried at 24 other places. Another learned potential climbed from 32 copies of the lowest tops. DFT tried 1 of the lowest paths, and a lower one may exist. Moves between sites and conformers are taken to be faster than the step. One calculator jumped between all these structures, which is the likely cause of any warning on its trajectory's energy.", "known_errors": ["Against 15 barriers of small molecules on Ru, Rh, Ir and NiAl, derived from measurements (three are those of functionals that match molecular beams, one of them RPBE), the mean absolute error was 0.41 eV (46% of the mean size) in rev-vdW-DF2, 0.50 (55%) in r²SCAN+rVV10, 0.35 (39%) in optB88-vdW and 0.16 (18%) in RPBE. On average rev-vdW-DF2 put the 7 from the gas 0.56 eV (77%) too low, the 5 splittings on the surface 0.29 eV (31%) too low and the 3 recombinations 0.28 eV (22%) too high. In rev-vdW-DF2, 29 differences between them of over 0.2 eV (0.87 on average) were 58% off, and 86% had the right sign. So rev-vdW-DF2 missed our pass mark (0.2 eV and 25%, with differences under 50% off and 85% right in sign). RPBE met it. Trends between faces are barely tested. No measured case had a halogen, a precursor or a large ligand, or was on Mo or a silicide.", "A random 162 steps were searched again on PET-MAD alone, about three times as hard and from another seed. In rev-vdW-DF2 its top was over 0.1 eV lower (about 14% of a typical barrier) in 24, and that much higher in 11. Only 10 of the lower ones were converged saddles that lead to the products, and those were at most 0.5 eV lower.", "As a test of the program alone, VASP made r²SCAN+rVV10 single points on the same structures for 1099 steps of smaller fragments without spin. Its barriers differed from our DFT code's by a mean 0.004 eV (0.6% of their mean size), and by at most 0.03."], "outcome": "The top is a saddle that was converged on DFT's forces, with a negative curvature along its mode. DFT relaxations from its two sides gave the structures before and after it. Those could stop at 0.05 eV/Å, so either may be a shelf and no true minimum.", "top_above_the_reactants_eV": {"rev-vdW-DF2": 1.42, "r²SCAN+rVV10": 1.53, "optB88-vdW": 1.45, "RPBE": 1.43, "range": "0.11 eV, 8% of their mean size (0.11 eV without RPBE)"}, "reaction_energy_eV": {"rev-vdW-DF2": 0.07, "r²SCAN+rVV10": 0.04, "optB88-vdW": 0.06, "RPBE": 0.13, "range": "0.09 eV, of values near zero (0.03 eV without RPBE)", "signs": "agree"}, "rates": {"about": "By transition-state theory, at kT/h over the highest in free energy of the top and the two sides, with no tunnelling, diffusion or count of equivalent paths. Where two fragments meet, a constant is per site, and is to be multiplied by both coverages. The adsorbate's atoms vibrate harmonically on a rigid slab, with imaginary modes and those under 50 cm⁻¹ raised to that, which understates the entropy of what is loosely bound.", "°C": [200, 300, 400], "forward": {"rev-vdW-DF2_zero_point_change_to_the_top_eV": -0.17, "rev-vdW-DF2_prefactor_over_the_top_at_300_°C_per_s": "9.3e+12", "log10_rate_constant_per_s": {"rev-vdW-DF2": [-0.4, 2.0, 3.7], "r²SCAN+rVV10": [-1.6, 1.0, 2.9], "optB88-vdW": [-0.8, 1.7, 3.4], "RPBE": [-0.5, 1.9, 3.6], "range": [1.2, 1.0, 0.8], "range_without_RPBE": [1.2, 1.0, 0.8]}}, "backward": {"rev-vdW-DF2_zero_point_change_to_the_top_eV": -0.06, "rev-vdW-DF2_prefactor_over_the_top_at_300_°C_per_s": "8.1e+12", "log10_rate_constant_per_s": {"rev-vdW-DF2": [-0.9, 1.6, 3.3], "r²SCAN+rVV10": [-2.4, 0.3, 2.2], "optB88-vdW": [-1.3, 1.2, 3.0], "RPBE": [-0.4, 2.0, 3.6], "range": [2.0, 1.7, 1.4], "range_without_RPBE": [1.5, 1.3, 1.1]}}}, "in_rev-vdW-DF2": {"apart": {"NH*": "N to 1 Si and 2 Zr", "H*": "H to 1 Si and 1 Zr", "N*": "N to 2 Si and 2 Zr"}, "along_the_path": {"before": {"eV_against_the_top_on_the_structures_mesh": -1.44, "parting_N1–H2_Å": 1.02, "bonded": "N to 1 Si and 2 Zr"}, "top": {"eV_against_the_top_on_the_structures_mesh": 0.0, "parting_N1–H2_Å": 1.5, "bonded": "N to 1 Si and 2 Zr; H to 1 Zr"}, "after": {"eV_against_the_top_on_the_structures_mesh": -0.89, "parting_N1–H2_Å": 2.77, "bonded": "N to 1 Si and 2 Zr; H to 1 Si"}}, "at_the_top": {"bonds_to_the_slab_Å": {"N1–Si(s)": [1.77], "N1–Zr(s)": [2.18, 2.25], "H2–Zr(s)": [2.07]}, "bader_charge_e": -1.66, "bader_charges_e": {"N1": -1.66, "H2": 0.0}, "work_function_eV": {"clean": 4.95, "with_it": 4.94}, "d_band_centre_of_the_bonded_atoms_when_clean_eV": 1.31, "largest_move_of_a_slab_atom_Å": 0.21, "wavenumbers_cm-1": "1424i 355 395 589 827 1252", "structure_Å": "N1 0.00 0.00 0.34; H2 0.53 -1.40 0.44; Zr(s) 1.13 1.35 -0.95; Zr(s) -0.85 -1.51 -1.09; Si(s) -1.48 0.95 0.17"}}, "run_times": ["a search for a fragment's poses with the learned potential PET-MAD (56 atoms): 45 s on 16 vCPUs (Intel Xeon).", "a search for a step's saddles with the learned potential PET-MAD (56 atoms): 229 s on 16 vCPUs (AMD EPYC).", "rev-vdW-DF2 search for a saddle and its ends in our DFT code, with the learned potential PET-MAD choosing the steps (56 atoms): 218 s on 16 vCPUs (Intel Xeon).", "rev-vdW-DF2 relaxation of a slab in our DFT code (54 atoms): 18 s on 16 vCPUs (AMD EPYC).", "rev-vdW-DF2 single point on a slab in our DFT code, with a search for lower electronic states, 3 runs (54 to 56 atoms): 11 to 132 s each on 16 vCPUs (AMD EPYC, Intel Xeon).", "r²SCAN+rVV10 single point on a slab in our DFT code, with a search for lower electronic states, 2 runs (54 to 56 atoms): 89 to 105 s each on 16 vCPUs (AMD EPYC, Intel Xeon).", "optB88-vdW single point on a slab in our DFT code, with a search for lower electronic states, 2 runs (54 to 56 atoms): 17 to 50 s each on 16 vCPUs (AMD EPYC, Intel Xeon).", "RPBE single point on a slab in our DFT code, with a search for lower electronic states, 2 runs (54 to 56 atoms): 16 to 48 s each on 16 vCPUs (AMD EPYC, Intel Xeon).", "searches for saddles and their ends with a learned potential, and not DFT (56 atoms): 21 s on one shared H100.", "rev-vdW-DF2 force constants of an adsorbate by finite differences in our DFT code (56 atoms): 73 s on 16 vCPUs (AMD EPYC)."]}